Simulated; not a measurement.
{"formula": "Cs3Rb2AuBi2", "space_group": "R-3m", "property": "relaxed structure and formation energy", "method": {"name": "r²SCAN+rVV10", "program": "our DFT code"}, "notes": ["A learned potential took the relaxation's first steps, and DFT finished it. No distortion of lower symmetry was looked for, except any that an order of spins or orbitals brings, so the crystal may be unstable against one.", "The values with spin–orbit coupling rest on a further run, with no atom moved. All the others leave it out. In our tests on six compounds, our DFT code and VASP differed by 0.01 eV per atom on average in the coupling's effect on the formation energy.", "The hull is built from a list of measured and predicted phases of these elements, in the same method. Most of those were relaxed by a learned potential and then loosely by DFT, which in a few left the potential's cell as it was.", "In our tests the cohesive energies of 22 transition metals missed by 0.4 eV per atom on average, and a compound carries its elements' errors in proportion.", "Without spin–orbit coupling, which lowers free atoms of Tl, Pb, Bi and Po, the cohesive energy is too high.", "A label such as Cs1 counts that element's sites, in the structure's order.", "The formation energy is relative to bcc Cs, bcc Rb, fcc Au and rhombohedral Bi.", "Our list of phases has no other structure of this formula, so none was compared.", "Without spin–orbit coupling, the gap in r²SCAN+rVV10 of a compound of Pb, Bi or Po can be far wider than the real one, as it is in PbTe and Bi₂Te₃.", "With spin–orbit coupling a gap in r²SCAN+rVV10 is usually too narrow, so it needn't be nearer the real one than the gap without."], "values": {"formation_energy_eV_per_atom": -0.556, "energy_above_hull_meV_per_atom": 0, "cohesive_energy_eV_per_atom": 2.17, "band_gap_eV": 0.97, "gap_is_direct": false, "least_direct_gap_eV": 1.32, "density_g_per_cm3": 5.63, "volume_Å3_per_atom": 43.69, "magnetic_order": "none", "formation_energy_with_spin_orbit_eV_per_atom": -0.541, "band_gap_with_spin_orbit_eV": 0.61, "least_direct_gap_with_spin_orbit_eV": 0.98, "dimensions_of_bonding": 3, "is_polar": false, "nearest_neighbours_Å": {"Au–Bi": 2.74, "Rb–Bi": 3.74, "Cs–Au": 3.76, "Cs–Rb": 3.96}, "neighbours": {"Cs1": "6 Rb at 3.96 Å, 2 Cs at 4.19 Å and 6 Bi at 4.31 Å", "Cs2": "3 Au at 3.76 Å, 4 Cs (3 at 4.01 and 1 at 4.19 Å), 3 Bi at 4.14 Å and 4 Rb (1 at 4.33 and 3 at 4.56 Å)", "Rb": "4 Bi (1 at 3.74 and 3 at 3.75 Å) and 7 Cs (3 at 3.96, 1 at 4.33 and 3 at 4.56 Å)", "Au": "2 Bi at 2.74 Å (180° apart) and 6 Cs at 3.76 Å", "Bi": "1 Au at 2.74 Å, 4 Rb (1 at 3.74 and 3 at 3.75 Å) and 6 Cs (3 at 4.14 and 3 at 4.31 Å) [3 more Cs at 5.11 Å]"}, "lowest_mixture_of_other_formulas": [{"formula": "Cs5AuBi2", "space_group": "R-3m", "share_of_atoms": 0.6, "formation_energy_eV_per_atom": -0.556, "structure_is_from": "Alexandria"}, {"formula": "Rb5AuBi2", "space_group": "C2/c", "share_of_atoms": 0.4, "formation_energy_eV_per_atom": -0.506, "structure_is_by_analogy": true}], "energy_above_that_mixture_meV_per_atom": -20}, "structure": {"cell": {"a": 6.353, "c": 29.999}, "sites": [["Cs", "3a", 0, 0, 0], ["Cs", "6c", 0, 0, 0.1396], ["Rb", "6c", 0, 0, 0.2839], ["Au", "3b", 0, 0, 0.5], ["Bi", "6c", 0, 0, 0.4086]], "relaxed_in": "r²SCAN+rVV10", "before_relaxation": {"source": "a guess, made by putting other elements into another crystal's structure, and relaxing or resizing it with learned potentials", "space_group": "R-3m", "cell": {"a": 6.396, "c": 30.148}, "sites": [["Cs", "3a", 0, 0, 0], ["Cs", "6c", 0, 0, 0.1386], ["Rb", "6c", 0, 0, 0.2831], ["Au", "3b", 0, 0, 0.5], ["Bi", "6c", 0, 0, 0.4084]]}}, "notes_on_the_results": {"notes": ["The relaxed crystal is itself among the listed phases, one built by analogy with a form of Cs₃Rb₂AuSb₂.", "No moments survive from a start with parallel spins.", "The band gap is indirect, from the zone-boundary point k = (0.5, 0, 0.5) to Γ. The least direct gap lies at Γ. Here k is in the reciprocal axes of the conventional cell."], "on_the_method": {"known_error": "On compounds with a large volume per atom in our tests, it missed measured formation enthalpies by 0.06 eV per atom and volumes by 1.7% on average. Its competing phases and elements may have used any of our builds. Put on one zero, their energies agreed within 0.13 meV per atom in nine of ten, but about one magnetic run in fifty ended in another state."}}, "run_times": {"relaxation_and_ground_state": ["The learned potential PET-MAD, first guess at the structure, which DFT may not use (8 atoms): 15 s on 4 vCPUs (Intel Xeon).", "Our DFT code, r²SCAN+rVV10 single point, 3 runs (8 atoms): from 13 s (36 k-points, spin-polarised) to 19 s (200 k-points) on 4 vCPUs (Intel Xeon), summing to 45 s.", "Our DFT code, r²SCAN+rVV10 relaxation (8 atoms, 64 k-points, 5 steps): 25 s on 4 vCPUs (Intel Xeon).", "Our DFT code, r²SCAN+rVV10 relaxation (8 atoms, 108 k-points, 2 steps): 9 s on 16 vCPUs (Intel Xeon).", "Our DFT code, r²SCAN+rVV10 single point with band energies, 2 runs (8 atoms, 36 k-points): 18 s (bands at 19 k-points) and 24 s (bands at 40 k-points) on 4 vCPUs (Intel Xeon).", "Our DFT code, r²SCAN+rVV10+SOC single point with band energies, 2 runs (8 atoms, 25 k-points): 12 s (bands at 7 k-points) and 18 s (with a search for the band edges over many further k-points) on 16 vCPUs (Intel Xeon).", "Together these used 19 vCPU-minutes."]}}